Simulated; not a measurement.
{"property": "adsorption energy", "adsorbate": "Br2", "adsorbate_name": "bromine", "adsorbate_formula": "Br2", "surface": "Ru(0001), with a quarter layer of O in hcp hollows (2×2)", "series": ["Adsorption of the halogens on Ru(0001), with a quarter layer of O in hcp hollows (2×2), changing the halogen", "Adsorption of Br2 on the metals, nitrides and oxides that meet in selective deposition, changing the surface", "Adsorption of Br2 on Ru(0001), changing how the surface is ended"], "definition": "The energy of the slab with one adsorbate, less those of the relaxed clean slab and the free adsorbate, so that a negative one means binding. It has no zero-point, thermal or spin–orbit term.", "method": "Plane-wave PAW DFT, with a dipole correction and Gaussian smearing of 0.2 eV, extrapolated to none. r²SCAN+rVV10 relaxed the slabs at a cutoff of 570 eV with a shifted 2×2 mesh, and their energies are single points with a shifted 3×3 mesh. rev-vdW-DF2, vdW-DF2 and RPBE each relaxed the lowest structure and its references again, with no search of its own (so a looser form may be lower in it) and with the slab scaled to its own lattice, at 510 eV (570 for vdW-DF2). The free adsorbate is in a box, at Γ with 0.01 eV of smearing. The DFT code's cutoffs are the middle of a smooth edge, and its single points have its search for lower electronic states. The slab's runs have no spin.", "slab": "The slab was cut from the bulk crystal, with 4 atomic layers. The lowest 2 are held at the bulk's places. Its cell has 64 Ru and 4 O, and one adsorbate on one side, which is 0.99 per nm².", "search": "The learned potential PET-MAD with D3 and another learned potential proposed poses from 208 starts and 24 further moves. DFT took a few steps in 14 trials, and went on to relax 6. The search was for the whole molecule, and didn't look for its reactions, whose products may lie much lower. Starts were put in contact, so a barrier may lie between the gas and a structure here.", "known_errors": "This sort of face wasn't checked against measurements. On others r²SCAN+rVV10 mostly bound small adsorbates too strongly, with mean errors of 23% for atoms, radicals and CO on bare metals, 31% for other molecules there and 41% on bare conducting compounds. Against the RPA on its own structures, on Cu, Ru, Mo and TiN, r²SCAN+rVV10 bound molecules more strongly by 0.42 eV on average (44%, in 38 cases), and atoms and radicals by 0.45 eV (12%, in 17). rev-vdW-DF2 did so by 21% and 13%. In 70 random cases, two searches that were at least as thorough as this one differed by over 0.05 eV in five (by up to 1.2 eV, or about 50%), and in a sixth only one of them found a minimum with the molecule whole. So a lower structure is missed in a few per cent or more. In 25 cases, 1.3 to 2 times the area moved the energy by 0.02 eV on average (1%), and 0.19 at most. On ten metallic faces two more held layers moved CO's and O's energies by 0.06 eV on average (2%), and by 0.13 at most.", "outcome": "No start stayed whole when DFT relaxed it, even one that began with no bond to the surface, so there is no value for the whole adsorbate. The rest is for the lowest product of those starts or of the same at other sites, which needn't be the lowest that there is.", "energy_of_that_product_eV": {"r²SCAN+rVV10": -4.32, "rev-vdW-DF2": -3.88, "vdW-DF2": -3.08, "RPBE": -2.82}, "agreement": "The 4 functionals agree on the sign. They span 1.50 eV, or 35% of r²SCAN+rVV10's value.", "in_r²SCAN+rVV10": {"geometry": {"about": "A bond here is a distance within 0.4 Å of the sum of two covalent radii, or 0.3 Å with H.", "binding": "It is split into 2 × Br (bonded to the surface's Ru). Within the adsorbate 1 Br–Br bond opened.", "bonds_to_the_surface": {"adsorbate Br to surface Ru": {"ang": [2.58], "bond_index_ICOBI": [0.32]}, "adsorbate Br to surface Ru (which had 1 O among its neighbours)": {"ang": [2.59, 2.6, 2.61, 2.63, 2.65], "bond_index_ICOBI": [0.28, 0.27, 0.26, 0.25, 0.24]}}, "height_of_its_lowest_Br_over_the_outermost_O_ang": 1.0, "largest_move_in_the_slab_but_for_H_ang": {"O": 0.13}, "shortest_distance_to_its_periodic_images_ang": 6.94}, "rVV10's_term_within_the_whole_eV": -0.5, "bader_charges_e": {"net_on_the_adsorbate's_atoms": -0.62, "at_its_closest_bonds_before_and_after": {"surface Ru": [-0.01, 0.08], "adsorbate Br": [0.0, -0.32], "surface Ru (which had 1 O among its neighbours)": [0.24, 0.32]}}, "dipole_of_the_free_adsorbate_debye": 0.0, "work_function_clean_and_covered_eV": [5.29, 5.04], "d_band_centre_of_the_clean_site_from_the_fermi_level_eV": {"Ru": -1.64}, "other_relaxed_structures": [{"binding": "It is split into 2 × Br (bonded to the surface's Ru). Within the adsorbate 1 Br–Br bond opened.", "energy_from_the_same_zero_eV": -4.12}], "structure": {"about": "In Å, from the slab's nearest atom, with z along the outward normal.", "cell_ang": [[10.788, 0.0, 0.0], [-5.394, 9.343, 0.0], [0.0, 0.0, 24.0]], "adsorbate": ["Br 1.18 0.68 2.19", "Br -2.73 1.57 2.20"], "nearest_atoms_of_the_slab": ["Ru 0.00 0.00 0.00", "Ru -4.03 2.32 0.09", "Ru -2.72 0.05 0.09", "Ru -1.43 2.33 0.07", "Ru 2.69 0.07 0.13", "Ru 1.41 2.31 0.11", "O 2.72 -1.67 1.19", "O -0.02 3.24 1.17", "O -5.48 3.17 1.21", "O -2.71 -1.63 1.20", "Ru 1.25 -2.40 0.05", "Ru -5.44 0.00 -0.03", "Ru -2.72 4.71 -0.03", "Ru 3.96 2.31 0.04"]}}, "as_the_other_functionals_relaxed_it": {"rev-vdW-DF2": {"lattice_longer_by_percent": 0.5, "bond_from_its_Br_to_Ru_ang": 2.58}, "vdW-DF2": {"lattice_longer_by_percent": 3.6, "bond_from_its_Br_to_Ru_ang": 2.67}, "RPBE": {"lattice_longer_by_percent": 1.4, "bond_from_its_Br_to_Ru_ang": 2.62}}, "orbital_levels_from_the_vacuum_eV": {"about": "An empty level within 1.2 eV of the vacuum is left out.", "r²SCAN+rVV10": {"free_adsorbate": {"highest_filled": -7.11, "lowest_empty": -4.46}}}, "runs_below": "They are those on the slab with its adsorbate, and any that ran out of memory. The references' had like inputs, and are left out with their warnings. The first steps were stopped after six on purpose, which the DFT code can call a failure.", "run_times": ["relaxations with a learned potential, and not DFT (70 atoms): 22 s on one shared H100.", "search for poses with the learned potential PET-MAD-S 1.6.0 and D3 (70 atoms): 407 s on 16 vCPUs (AMD EPYC).", "r²SCAN+rVV10 first steps from several poses in the DFT code, 5 runs (70 atoms): 224 to 1,343 s each on 8 vCPUs (AMD EPYC, Intel Xeon).", "r²SCAN+rVV10 relaxation, 5 runs (70 atoms): 296 to 1,008 s each on 8 vCPUs (AMD EPYC, Intel Xeon).", "r²SCAN+rVV10 single point, 2 runs (70 atoms): 697 to 1,461 s each on 8 vCPUs (Intel Xeon).", "rev-vdW-DF2 relaxation (70 atoms): 66 s on 8 vCPUs (AMD EPYC).", "rev-vdW-DF2 single point (70 atoms): 76 s on 8 vCPUs (AMD EPYC).", "vdW-DF2 relaxation (70 atoms): 207 s on 8 vCPUs (Intel Xeon).", "vdW-DF2 single point (70 atoms): 284 s on 8 vCPUs (Intel Xeon).", "RPBE relaxation (70 atoms): 123 s on 8 vCPUs (Intel Xeon).", "RPBE single point (70 atoms): 120 s on 8 vCPUs (Intel Xeon)."]}